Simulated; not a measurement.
{"formula": "Nd2Zr2O7", "space_group": "Fd-3m", "property": "relaxed structure and ground state", "method": {"name": "vdW-DF3-opt2", "program": "VASP 6.6.1", "in_general": "The crystal is relaxed with density functional theory in VASP, a plane-wave PAW code, using vdW-DF3-opt2, a nonlocal van der Waals functional, with spin. DFT starts from a learned potential's guess (PET-MAD or PET-OMat) where that lies near the starting structure, and from the starting structure too where the guess goes far. A few collinear magnetic orders are tried wherever a moment survives, and the relaxation keeps the starting symmetry unless such an order lowers it. All this is at 0 K, for perfectly ordered crystals, without zero-point energy, spin–orbit coupling or a Hubbard U. VASP gives the energies, forces and stresses, and our own optimiser moves the atoms and the cell, with the stress corrected for the finite cutoff.", "caveats": ["Holding 4f in the core can leave false steps in formation energy against La and Lu, which keep it in the valence. We haven't measured them in vdW-DF3-opt2. A frozen 4f shell overstates the lanthanides' contraction. In our r²SCAN tests against measured cells, insulators' volumes were typically 2% too large with Pr or Nd and 1 to 2% too small with Dy to Tm, against 0.5% too large with Y, La or Lu.", "Our PAW files hold the 4f electrons of Nd in the core, as those of a trivalent ion, so its 4f moments and levels are left out unless a method treats that shell by name."]}, "notes": ["Nd is calculated as trivalent, with its 4f electrons held in the core, so their moment and levels are left out.", "Holding 4f in the core can leave false steps in formation energy against La and Lu, which keep it in the valence. We haven't measured them in vdW-DF3-opt2. A frozen 4f shell overstates the lanthanides' contraction. In our r²SCAN tests against measured cells, insulators' volumes were typically 2% too large with Pr or Nd and 1 to 2% too small with Dy to Tm, against 0.5% too large with Y, La or Lu."], "values": {"volume_Å3_per_atom": 13.89, "density_g_per_cm3": 6.33, "formation_energy_eV_per_atom": -3.672, "band_gap_eV": 3.49, "least_direct_gap_eV": 3.51, "magnetic_order_without_4f_moments": "none"}, "structure": {"origin_choice": 2, "cell": {"a": 10.693}, "sites": [["Nd", "16c", 0, 0, 0], ["Zr", "16d", 0.5, 0.5, 0.5], ["O", "8a", 0.125, 0.125, 0.125], ["O", "48f", 0.415, 0.125, 0.125]], "relaxed_in": "vdW-DF3-opt2", "starting_structure": "a measured one from the Crystallography Open Database", "before_relaxation": {"space_group": "Fd-3m", "origin_choice": 2, "cell": {"a": 10.684}, "sites": [["Nd", "16c", 0, 0, 0], ["Zr", "16d", 0.5, 0.5, 0.5], ["O", "8a", 0.125, 0.125, 0.125], ["O", "48f", 0.4154, 0.125, 0.125]]}}, "measured": ["Measured at an unlisted temperature: a = 10.684 Å (Physica Status Solidi, Sectio B: Basic Research 101, 765, 1980; COD 1530978). The relaxed volume is 0.2% larger. In the measured cell, the relaxed fractional coordinates put every atom within 0.01 Å of its measured place."], "notes_on_the_results": {"notes": ["Relaxed Nd₂Zr₂O₇: space group Fd-3m, 22 atoms in the primitive cell, 13.89 Å³ per atom, 6.33 g/cm³", "Neighbours: Nd has 8 O (2 at 2.32 and 6 at 2.59 Å). Zr has 6 O at 2.10 Å [ZrO₆ octahedron, angles 82 to 98°]. O1 has 4 Nd at 2.32 Å. O2 has 2 Zr at 2.10 Å (129° apart) and 2 Nd at 2.59 Å. The shortest Nd–Nd distance is 3.78 Å, Nd–Zr 3.78 Å and Zr–Zr 3.78 Å.", "Formation energy: −3.672 eV per atom, from double hcp Nd (space group P6_3/mmc), hcp Zr (space group P6_3/mmc) and O₂ molecules.", "Magnetism: no moments survive from a start with parallel spins. Nd's 4f moment is left out, since its 4f electrons are held in the core.", "Band gap (vdW-DF3-opt2): 3.49 eV, indirect, from X to Γ. The least direct gap is 3.51 eV, at Γ."]}, "run_times": {"this_calculation": ["The learned potential PET-OMat, first guess at the structure, which DFT may not use (22 atoms): 9 s on 4 vCPUs (AMD EPYC).", "VASP, vdW-DF3-opt2 single point, 2 runs (22 atoms): 21 s (16 k-points, spin-polarised, light settings) and 53 s (4×4×4 k-mesh) on 32 vCPUs (AMD EPYC).", "The learned potential PET-OMat, finite-difference Hessian to precondition DFT's relaxation (22 atoms): 12 s on 4 vCPUs (AMD EPYC).", "VASP, vdW-DF3-opt2 relaxation (22 atoms, 16 k-points, 3 steps): 85 s on 32 vCPUs (AMD EPYC).", "VASP, vdW-DF3-opt2 single point with band energies (22 atoms, 3×3×3 k-mesh, bands at 25 k-points): 49 s on 32 vCPUs (AMD EPYC).", "Together these used 1.9 vCPU-hours."]}}